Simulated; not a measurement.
{"formula": "Cu2TeS3", "space_group": "Cc", "property": "surface energy and band edges", "of": {"face": "(0 0 1)", "terminations": ["half a plane of S, with S at 0.13 Å and S at 0.95 Å beneath it as cut", "half a plane of S, with Te at 2.04 Å beneath it as cut"]}, "method": {"name": "r²SCAN on a slab", "program": "dft"}, "notes": ["The cut leaves half of one plane on each side, and a face that ends in a whole plane can have very different values.", "The cut breaks 7.1 Cu–S (2.30 to 2.40 Å) and 1.4 Te–S (2.44 Å) bonds per nm², for the two new faces together.", "The slab's two sides differ, so its energy and stress are their means, and any pair of numbers is in the order of the terminations.", "The slab is bare and stoichiometric. A learned potential (PET-OMat) chose its cut.", "The values leave out spin–orbit coupling.", "The remaining notes are on the crystal's structure and ground state.", "r²SCAN puts Cu's and Ag's filled d levels too high, so such a compound's gap is typically 0.6 to 1.1 eV too narrow, and can close."], "caution": "Some of these results are doubtful; see the notes after them.", "structure": {"cell": {"a": 6.412, "b": 10.98, "c": 7.232, "beta": 108.11}, "sites": [["Cu", "4a", 0, 0.0588, 0], ["Cu", "4a", 0.0409, 0.2603, 0.5118], ["Te", "4a", 0.0145, 0.3691, 0.975], ["S", "4a", 0.3651, 0.058, 0.04], ["S", "4a", 0.4012, 0.3977, 0.1589], ["S", "4a", 0.4087, 0.281, 0.6783]], "relaxed_in": "r²SCAN", "starting_structure": "a calculated one from the Alexandria database", "slab": {"atoms": 72, "thickness_A": 20.6, "surface_cell": {"a": 6.36, "b": 11.07, "gamma": 90.6}}}, "values": {"mean_surface_energy_J_per_m2": null, "ionisation_energy_eV": null, "electron_affinity_eV": null}, "ground_state": {"method": "r²SCAN", "program": "dft", "energy_above_hull_meV_per_atom": 57, "magnetic_order": "none"}, "notes_on_the_results": {"notes": ["As cut, the slab has an electric field inside, from a polar cut or from charge that passes between its sides, and it wasn't relaxed. Another termination of this face needn't have one. Such a field tilts a slab's levels, and makes its energy depend on its thickness. So its figures are unreliable, and none is given as a value."], "on_the_method": {"known_error": "None applies, since it gives no value."}}, "run_times": {"this_property": ["The learned potential PET-OMat, first guess at the structure, which DFT may not use (12 atoms): 9 s on 4 vCPUs (AMD EPYC).", "The learned potential PET-OMat, screening and relaxations of candidate slabs, 4 runs (at most 128 atoms): from 57 s (1 face) to 5.8 min (14 faces) on 16 vCPUs, summing to 9.6 min.", "r²SCAN single point, 29 runs: from 11 s (36 atoms, 6 k-points, cell with vacuum) to 8.5 min (120 atoms, 36 k-points, cell with vacuum) on 16 vCPUs (AMD EPYC), summing to 53 min.", "r²SCAN single point, 5 runs: from 22 s (12 atoms, 5×5×5 k-mesh) to 48 s (12 atoms, 160 k-points) on 4 vCPUs (AMD EPYC), summing to 2.7 min.", "r²SCAN relaxation in a fixed cell, 10 runs (cell with vacuum): from 28 s (24 atoms, 16 k-points, 7 steps) to 11 min (120 atoms, 18 k-points, 7 steps) on 16 vCPUs, summing to 29 min.", "r²SCAN single point with band energies, 3 runs (cell with vacuum): from 44 s (36 atoms, 20 k-points, bands at 20 k-points) to 12 min (120 atoms, 36 k-points, bands at 17 k-points) on 16 vCPUs (AMD EPYC), summing to 15 min.", "r²SCAN single point with band energies, 2 runs (12 atoms, bands at 1 k-point): 15 s (63 k-points) and 20 s (100 k-points) on 4 vCPUs (AMD EPYC).", "HSE06 single point with band energies (12 atoms, 63 k-points, bands at 5 k-points): 31 s on 16 vCPUs (AMD EPYC).", "HSE06 single point, 4 runs (cell with vacuum): from 57 s (24 atoms, 9 k-points) to 19 min (72 atoms, 8 k-points) on 16 vCPUs (AMD EPYC), summing to 23 min.", "Together these used 35 vCPU-hours.", "These runs were for 7 cuts of its faces together."]}}